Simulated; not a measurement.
{"formula": "Sb2S3", "space_group": "Pnma", "property": "sound speeds, the Debye temperature, and rough estimates of the thermal conductivity", "method": {"name": "Christoffel's equation for sound, starting from the crystal as relaxed in vdW-DF2", "program": "VASP 6.6.1", "in_general": "The elastic constants, from strained cells in the ground state's own method, give the speeds and the Debye temperature. Cahill's model gives the conductivity of a glass, and Slack's formula a rough one for the crystal, with no scattering calculated and the anharmonicity guessed from Poisson's ratio. In our test on 51 measured crystals, with r²SCAN's elastic constants, Slack's was typically off by a factor of 2.6, either way. The ground state's own program gives the stresses. Our own scripts fit the elastic constants to them, and apply the published formulas."}, "caution": "Some of these results are doubtful; see the notes after them.", "structure": {"cell": {"a": 12.108, "b": 4.009, "c": 11.822}, "sites": [["Sb", "4c", 0.0364, 0.25, 0.1731], ["Sb", "4c", 0.3578, 0.25, 0.9629], ["S", "4c", 0.0499, 0.25, 0.6214], ["S", "4c", 0.2031, 0.25, 0.3117], ["S", "4c", 0.3759, 0.25, 0.5619]], "relaxed_in": "vdW-DF2", "starting_structure": "a measured one from the Crystallography Open Database"}, "values": {"longitudinal_sound_speed_of_a_polycrystal_in_km/s": null, "shear_sound_speed_of_a_polycrystal_in_km/s": null, "Debye_mean_of_the_sound_speeds_in_km/s": null, "highest_sound_speed_in_any_direction_in_km/s": null, "lowest_sound_speed_in_any_direction_in_km/s": null, "acoustic_impedance_of_a_polycrystal_in_MRayl": null, "Debye_temperature_from_the_elastic_constants_in_K": null, "least_lattice_thermal_conductivity_at_300_K_by_Cahill's_model_in_W/(m_K)": null, "lattice_thermal_conductivity_at_300_K_by_Slack's_formula_in_W/(m_K)": null}, "notes_on_the_results": {"notes": ["Sound, from the elastic constants by VASP's vdW-DF2: there are no speeds to give.", "Elastic constants in GPa (atoms relaxed under strains of about 1%, x along a and y in the plane of a and b): C₁₁ = 20.5, C₁₂ = 12.2, C₁₃ = 11.7, C₂₂ = 75.0, C₂₃ = 16.2, C₃₃ = 28.2, C₄₄ = 20.5, C₅₅ = 8.5, C₆₆ = 0.2.", "Hill's mean would give a bulk modulus of 19.9 GPa and a shear modulus of 6.1 GPa. Those may be far off, and don't count as results, since the strain ε₆ costs too little to tell whether the crystal is mechanically stable."]}, "run_times": {"this_calculation": ["The learned potential PET-OMat, finite-difference Hessian to precondition DFT's relaxation, 7 runs (20 atoms): 10 to 12 s each on 4 vCPUs, summing to 78 s.", "VASP, vdW-DF2 relaxation in a fixed cell for the elastic constants, 7 runs (20 atoms, 32 k-points): from 4.7 min (2 steps) to 27 min (7 steps) on 32 vCPUs (AMD EPYC), summing to 1.7 h.", "Together these used 56 vCPU-hours."]}}